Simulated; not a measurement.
{"formula": "MgAl2Se4", "space_group": "R-3m", "property": "Seebeck coefficient against doping and temperature", "of": {"carriers": "electrons"}, "method": {"name": "Boltzmann equation at a constant relaxation time, on r²SCAN's bands with spin–orbit coupling and without rVV10", "program": "The DFT code and BoltzTraP2 26.3.1", "known_error": "In our only tests with gaps over 1 eV in r²SCAN, on three oxides and TiCoSb, whose gaps reach 2.2 eV, it fell short of all 14 measured coefficients, typically by a third. Our checks add no k-points between the lines that a note describes, so a value can occasionally be off by several times what they show, above all where many bands cross near an edge, as in a supercell."}, "notes": ["Each mass is that of one parabolic band with as many electrons and the same conductivity or Seebeck coefficient.", "The values without an axis are for grains of all orientations side by side.", "While one sign of carrier conducts, the coefficient depends on how the relaxation time changes with energy, and not on its length. The second set of values has scattering in proportion to the density of states, which in doped crystals missed measurements by more, nearly always falling short, and sometimes had the wrong sign.", "Doping only moves the Fermi level in the static crystal's bands, which is crude at 10²¹ per cm³. Phonon drag and polarons are left out, and whether the crystal can be so doped or so heated isn't calculated.", "The remaining notes are on the crystal's structure and ground state.", "The gap in r²SCAN+rVV10 is typically 20 to 30% too narrow, by our tests."], "caution": "The crystal's structure or ground state is in some doubt; see the notes after the results.", "values": {"net_doping_per_cm3": [1e+18, 1e+19, 1e+20, 1e+21], "seebeck_coefficient_microvolt_per_K": {"300 K": [-299, -126, -87, -57], "600 K": [-427, -248, -173, -100], "900 K": [-572, -384, -248, -131]}, "seebeck_coefficient_with_scattering_by_density_of_states_microvolt_per_K": {"300 K": [-251, -86, 38, -40], "600 K": [-340, -154, -9, -36], "900 K": [-416, -223, -61, -35]}, "seebeck_coefficient_by_axis_microvolt_per_K": {"a": {"300 K": [-300, -127, -93, -60], "600 K": [-434, -256, -184, -104], "900 K": [-586, -398, -260, -135]}, "c": {"300 K": [-294, -120, -54, -9], "600 K": [-397, -212, -101, -29], "900 K": [-490, -299, -151, -50]}}, "conductivity_over_relaxation_time_1e18_per_ohm_m_s": {"300 K": [0.13, 1.3, 9.6, 67], "600 K": [0.12, 1.1, 8.8, 66], "900 K": [0.093, 0.91, 8.0, 65]}, "conductivity_over_relaxation_time_by_axis_1e18_per_ohm_m_s": {"a": {"300 K": [0.15, 1.5, 12, 95], "600 K": [0.14, 1.4, 11, 94], "900 K": [0.12, 1.2, 11, 93]}, "c": {"300 K": [0.08, 0.75, 4.4, 11], "600 K": [0.065, 0.6, 3.5, 9.9], "900 K": [0.04, 0.38, 2.6, 8.9]}}, "undoped_seebeck_coefficient_microvolt_per_K": {"900 K": -794}, "undoped_seebeck_coefficient_with_scattering_by_density_of_states_microvolt_per_K": {"900 K": -920}, "undoped_seebeck_coefficient_by_axis_microvolt_per_K": {"a": {"900 K": -761}, "c": {"900 K": -1021}}, "undoped_conductivity_over_relaxation_time_1e18_per_ohm_m_s": {"900 K": 0.00022}, "undoped_conductivity_over_relaxation_time_by_axis_1e18_per_ohm_m_s": {"a": {"900 K": 0.00028}, "c": {"900 K": 8.2e-05}}, "undoped_carriers_of_each_sign_per_cm3": {"900 K": 2000000000000000.0}, "fermi_level_above_the_conduction_band_bottom_eV": {"300 K": [-0.02, 0.07, 0.26, 0.43], "600 K": [-0.11, 0.02, 0.21, 0.42], "900 K": [-0.25, -0.06, 0.14, 0.4]}, "conductivity_mass_in_electron_masses": {"300 K": [0.22, 0.22, 0.29, 0.42], "600 K": [0.24, 0.25, 0.32, 0.43], "900 K": [0.3, 0.31, 0.35, 0.43]}, "seebeck_mass_in_electron_masses": {"300 K": [0.22, 0.22, 0.66, 1.9], "600 K": [0.3, 0.33, 0.82, 1.8], "900 K": [0.61, 0.66, 1.0, 1.7]}, "highest_power_factor_over_relaxation_time_1e10_W_per_m_K2_s": {"300 K": 24, "600 K": 68, "900 K": 110}, "doping_at_that_power_factor_per_cm3": {"300 K": 6e+20, "600 K": 8e+20, "900 K": 1e+21}, "seebeck_coefficient_at_that_power_factor_microvolt_per_K": {"300 K": -76, "600 K": -112, "900 K": -134}, "with_a_coefficient_of_at_least_100_microvolt_per_K": {"highest_power_factor_over_relaxation_time_1e10_W_per_m_K2_s": {"300 K": 2.0}, "doping_at_that_power_factor_per_cm3": {"300 K": 1e+19}, "seebeck_coefficient_at_that_power_factor_microvolt_per_K": {"300 K": -128}}, "gap_of_these_bands_eV": 1.65}, "structure": {"cell": {"a": 3.875, "c": 38.693}, "sites": [["Mg", "3a", 0, 0, 0], ["Al", "6c", 0, 0, 0.2372], ["Se", "6c", 0, 0, 0.1234], ["Se", "6c", 0, 0, 0.2962]], "relaxed_in": "r²SCAN+rVV10", "starting_structure": "a calculated one from the Materials Project"}, "ground_state": {"method": "r²SCAN+rVV10", "program": "dft", "energy_above_hull_meV_per_atom": 23, "magnetic_order": "none"}, "notes_on_the_results": {"notes": ["The bands have a gap of 1.65 eV, against a gap of 1.78 eV without spin–orbit coupling.", "The sums count the calculated bands' states within 1.2 eV of the band edges, with BoltzTraP2's limit on the Fermi function's argument (fd._FD_XMAX) set to 60. For the second set, our script finds the mean squared velocity at each energy in bins of 0.005 meV, on up to eight randomly shifted k-meshes.", "BoltzTraP2 interpolated the bands from 1,304 k-points that symmetry leaves distinct, and misses further points near the edges by about 1 meV. The crystal's lattice planes lie up to 12.9 Å apart, so each k-point near a band edge was put on a line of 16 across the zone, at right angles to those planes. As a check, the sums were repeated with lines of half as many, and with a Fourier series that is smoother from one line to the next, each time with other random shifts. That changes the given tables of Seebeck coefficients and conductivities by 1% or less, with a coefficient's size taken as at least 86 μV/K and at most 500.", "The undoped values hang on the gap, and the coefficient above all on the assumption that electrons and holes have the same relaxation time. At 900 K they hold only for a perfect crystal, since a real one's defects can outnumber so few carriers. At 300 and 600 K so few carriers cross the gap that they aren't given.", "The highest power factor is sought among the dopings of 10¹⁷ to 10²¹ per cm³ that give the coefficient the carriers' own sign, and leave the Fermi level within 0.5 eV of the gap. At 300 K its coefficient is under 100 μV/K in size, so the carriers' own conduction of heat would leave a poor thermoelectric.", "The remaining notes are on the crystal's structure and ground state.", "The crystal lies 23 meV per atom above another structure of this formula, one built by analogy with a form of ZnAl₂Se₄, in space group I-4."]}, "run_times": {"this_property": ["r²SCAN single point, 2 runs (7 atoms): 10 s (256 k-points) and 11 s (64 k-points) on 4 vCPUs.", "r²SCAN single point with band energies, 2 runs (7 atoms, 64 k-points): 8 s (bands at 3 k-points) and 9 s (bands at 59 k-points) on 4 vCPUs (AMD EPYC).", "r²SCAN+SOC single point with band energies, 3 runs (7 atoms, 64 k-points): from 7 s (bands at 30 k-points) to 13 s (bands at 104 k-points) on 16 vCPUs (AMD EPYC), summing to 32 s.", "r²SCAN+SOC single point with band energies, 6 runs (7 atoms, 64 k-points): from 12 s (bands at 3 k-points) to 4.9 min (bands at 221 k-points) on 4 vCPUs, summing to 14 min.", "BoltzTraP2, band interpolation and Boltzmann transport, 3 runs (7 atoms, 6 bands): from 51 s (664 irreducible k-points) to 84 s (1,304 irreducible k-points) on 4 vCPUs (AMD EPYC), summing to 3.2 min.", "Together these used 81 vCPU-minutes."]}}